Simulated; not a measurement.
{"formula": "CdCr2PaO8", "space_group": "I-4m2", "property": "magnetic ground state among collinear orders", "method": {"name": "r²SCAN+U (U = 1 eV on Cr)", "program": "dft", "known_error": "On oxides and halides with a U in our tests, it told rightly whether a magnet has a net moment or is an antiferromagnet in 158 of 184, missed measured ordered moments by 0.3 μB on average, and gave an order to 10 of 11 that really have none."}, "notes": ["The moments are spins alone, and a site's is that within a sphere whose radius is about 0.4 of its atom's shortest bond.", "A label such as Cr1 counts that element's sites, in the structure's order.", "The values with spin–orbit coupling rest on a further run, with no atom moved and the spins started along c. All the others leave it out.", "Few compounds of Pa have been made, so a missing competing phase is likelier than usual."], "caution": "Some of these results are doubtful; see the notes after them.", "structure": {"cell": {"a": 7.023, "c": 6.405}, "sites": [["Cd", "2a", 0, 0, 0], ["Cr", "2b", 0, 0, 0.5], ["Cr", "2c", 0, 0.5, 0.25], ["Pa", "2d", 0, 0.5, 0.75], ["O", "8i", 0.1979, 0, 0.3317], ["O", "8i", 0.318, 0, 0.9242]], "relaxed_in": "r²SCAN+U (U = 1 eV on Cr)", "starting_structure": "a calculated one from the Alexandria database"}, "values": {"magnetic_order": "ferromagnetic", "kind_of_order_is_decided_in_this_method": true, "net_moment_μB_per_formula_unit": 3.0, "magnetisation_T": 0.22, "site_moments_μB": {"Cr1": 1.47, "Cr2": 0.83, "Pa": 0.1}, "with_spin_orbit": {"sizes_of_spin_moments_μB": {"Cr": {"from": 0.83, "to": 1.47}}, "net_spin_moment_μB_per_formula_unit": 2.99}, "without_it_on_the_same_k_points": {"sizes_of_spin_moments_μB": {"Cr": {"from": 0.83, "to": 1.47}}, "net_spin_moment_μB_per_formula_unit": 3.0}, "list_of_orders": [{"order": "parallel spins", "energy_meV_per_magnetic_atom": 0}, {"order": "spins opposed in 1/4 of the Cr1–Cr2 pairs at 3.86 Å and half of the Cr2–Cr2 pairs at 5.91 Å", "energy_meV_per_magnetic_atom": 3.7}, {"order": "spins opposed in half of the Cr1–Cr2 pairs at 3.86 Å and none of the Cr2–Cr2 pairs at 5.91 Å", "energy_meV_per_magnetic_atom": 5.1}, {"order": "spins opposed in all of the Cr1–Cr2 pairs at 3.86 Å and none of the Cr2–Cr2 pairs at 5.91 Å", "energy_meV_per_magnetic_atom": 13.7}]}, "ground_state": {"method": "r²SCAN+U", "program": "dft", "energy_above_hull_meV_per_atom": 126}, "notes_on_the_results": {"notes": ["By their coarse meshes of k-points, the list's energies can be several meV off.", "This is the lowest state found from 13 collinear starts. The list's distances and energies, per Cr, are from rougher runs with fewer k-points, on the structure relaxed from parallel spins. With the full k-points, and relaxed only where that promised a gain, the best other state lies 3.8 meV per Cr higher. The gap depends on the magnetic order: on the k-points of the final runs in r²SCAN+U, an order with opposed spins at +3.8 meV per Cr has a gap about 0.3 eV wider than the given order's. The list leaves out further states, from +5.2 up.", "The electrons with a U may settle in several states, and this is the lowest that a search found in this cell.", "In our tests on oxides of tetravalent or pentavalent Cr, so narrow a gap in r²SCAN with a U was typically a quarter of HSE06's. So it may be several times too narrow, though the only one that we could set against measurement was too wide."]}}